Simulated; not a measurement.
{"conductor": "CoSi2 (fluorite)", "grain_boundary": "asymmetric 61.9° boundary (1 -5 5)/(-7 -1 1) (Σ17)", "guest": "C", "series": ["One C atom in each repeat of the asymmetric 61.9° boundary (1 -5 5)/(-7 -1 1) (Σ17) of CoSi2 (fluorite)"], "method_of_the_energies": "Plane-wave PAW DFT in our DFT code, at 0 K, without vibrations or spin–orbit coupling. The periodic cell has 236 atoms, and two boundaries about 15 Å apart, which an inversion makes alike. r²SCAN relaxed its atoms (to 0.015 eV/Å, on a coarser mesh, and without the program's test for saddles) and its third vector. The energies are single points on a mesh of 20 k-points in the whole zone, in a single layer along the normal, with a Gaussian smearing of 0.15 eV extrapolated to none, and with the search for lower electronic states on. Those in PBEsol and RPBE are on r²SCAN's structures, scaled evenly to each method's own bulk volume. The plane waves fade out smoothly around 540 eV in r²SCAN, 510 eV in PBEsol and 510 eV in RPBE. The segregation energy is the cost of moving the guest to the boundary from the perfect crystal, so a negative one favours the boundary. In the perfect crystal the guest is taken as an added atom, and has the lowest of 8 forms that r²SCAN relaxed, in holes that a learned potential proposed, or from starts based on forms that our separate searches had found in other cells. That cell is fixed, and has 144 sites and 80 k-points. Any of the host's formula units that are gained or lost count at the bulk's energy. The clean boundary has the same cutoffs and k-points.", "method_of_the_resistance": "Landauer transmission at zero bias between two semi-infinite perfect crystals, from plane-wave PAW DFT in our DFT code, in r²SCAN, PBEsol and LAK (the meta-GGA of Lebeda, Aschebrock and Kümmel), all on one structure. The junction's potential comes from a slab of 358 atoms, with about 15 Å or more of each crystal, k-points that span 38 Å or more, a Gaussian smearing of 0.1 eV and no search for lower electronic states. Each crystal's potential comes from a bulk run of its own. The plane waves fade out smoothly around 540 eV in r²SCAN, 510 eV in PBEsol and 570 eV in LAK. The conductance per area, G, is averaged over the electrons' energies at 300 K, with the atoms at rest, and is summed over 58 inequivalent k-points in r²SCAN, on a fixed mesh of 14×8. With G₁ and G₂ the perfect crystals' ballistic conductances, the specific resistance is 1/G − (1/G₁ + 1/G₂)/2, a formula that takes the arriving electrons' directions to be randomised. 1 fΩ m² is 10⁻¹⁵ Ω m². The junction is one boundary of the periodic cell, cut midway to the next on each side, and not relaxed again. The program's second, refined self-consistent run was left out.", "structure_found_by": "The clean boundary is the lowest that r²SCAN relaxed after a search on learned potentials. The learned potential PET-MAD relaxed one C atom in each of 222 of the boundary's holes, which gave 107 unlike sites that lie within 4 Å of its plane and beside a disturbed atom. This series takes that potential's three lowest, and others spread evenly over its ranks. This one was number 2 from the lowest, and r²SCAN relaxed it, with no annealing. The guests repeat with the cell.", "tests": "For three lone O and C atoms at such boundaries in Ru and Cu, finer meshes at the boundary changed the segregation energy by at most 0.025 eV (2.5%). A finer sum over k-points, with 15 Å of each crystal in place of 11, changed the added resistance by at most 3% of itself. Thicker grains weren't tested with a guest. Without one, grains about 1.7 times as thick changed the resistance by 7% in MoSi2, by 4% in Cu and by under 2% in seven other conductors. On 15 ordered grain boundaries in 11 conductors, 25 Å of each crystal in the slab changed the resistance by at most 0.5%. As a second code, SIESTA with TBtrans repeated 21 of our smaller general boundaries and faults in PBEsol, on the same structures and by the same formula. Of those, 9 had guests, and all were drawn at random. Our DFT code's whole resistance differed from SIESTA's by a median 0.9%, and by at most 19%.", "lab_check": "We found no usable measurement of what a known amount of an impurity adds to a boundary's resistance. On elemental metals' clean boundaries this method missed its lab check, as in earlier studies, since real polycrystals resisted up to several times as much. These energies haven't been compared with measurements.", "geometry": {"chosen": "At random, from the boundaries with unlike planes on the two sides that fit a small periodic cell, are turned by over 15° and lie over 10° from a symmetric one, leaving out those near Σ3 to Σ11. It stands for a general boundary, but isn't a draw from a real film's.", "lower grain": {"plane": "(1 -5 5)", "along_x": "[0 -1 -1]"}, "upper grain": {"plane": "(-7 -1 1)", "along_x": "[0 -1 -1]"}, "disorientation_deg": 61.9, "that_smallest_equivalent_rotation's_axis_from_the_boundary's_normal_deg": 37, "sigma": 17, "largest_strain_of_either_grain_in_the_plane_percent": 0.0, "r²SCAN_lattice_constants_A": [5.316, 5.316, 5.316]}, "doubts": ["Some of these results are doubtful; see the notes after them."], "guests_per_nm2": 0.99, "segregation_energy_eV": {"r²SCAN": -0.7, "PBEsol": -0.53, "RPBE": -0.74}, "resistance": {"r²SCAN": {"specific_resistance_fOhm_m2": 2.7, "conductance_per_fOhm_m2": 0.2526, "perfect_crystal's_ballistic_conductance_per_fOhm_m2": {"lower grain": 0.8, "upper grain": 0.792}, "percent_of_channels_reflected": {"lower grain": 68.4, "upper grain": 68.1}, "percent_that_must_reflect_for_want_of_a_channel_at_the_same_wavevector_of_this_cell": {"lower grain": 6.0, "upper grain": 5.0}, "change_in_the_resistance_on_every_other_k_point_percent": 1.6}, "PBEsol": {"specific_resistance_fOhm_m2": 2.6, "conductance_per_fOhm_m2": 0.2604, "perfect_crystal's_ballistic_conductance_per_fOhm_m2": {"lower grain": 0.806, "upper grain": 0.801}, "percent_of_channels_reflected": {"lower grain": 67.7, "upper grain": 67.5}, "percent_that_must_reflect_for_want_of_a_channel_at_the_same_wavevector_of_this_cell": {"lower grain": 6.0, "upper grain": 5.0}, "change_in_the_resistance_on_every_other_k_point_percent": 1.9}, "LAK": {"specific_resistance_fOhm_m2": 2.82, "conductance_per_fOhm_m2": 0.2448, "perfect_crystal's_ballistic_conductance_per_fOhm_m2": {"lower grain": 0.796, "upper grain": 0.784}, "percent_of_channels_reflected": {"lower grain": 69.2, "upper grain": 68.8}, "percent_that_must_reflect_for_want_of_a_channel_at_the_same_wavevector_of_this_cell": {"lower grain": 6.0, "upper grain": 5.0}, "change_in_the_resistance_on_every_other_k_point_percent": 1.2}}, "its_range_across_methods_as_percent_of_their_mean": 8.3, "resistivity_that_one_such_boundary_across_a_line_every_10_nm_would_add_uOhm_cm": {"r²SCAN": 27.0, "PBEsol": 26.0, "LAK": 28.2}, "the_clean_boundary": {"r²SCAN_energy_J_m2": 1.13, "specific_resistance_fOhm_m2": {"r²SCAN": 2.97, "PBEsol": 2.86, "LAK": 3.09}}, "added_resistance": {"fOhm_m2": {"r²SCAN": -0.26, "PBEsol": -0.26, "LAK": -0.27}, "as_percent_of_the_clean": {"r²SCAN": -8.9, "PBEsol": -9.2, "LAK": -8.7}, "agreement": "Every method has the resistance fall.", "fOhm_m2_on_every_other_k_point": {"r²SCAN": -0.27, "PBEsol": -0.27, "LAK": -0.27}}, "the_boundary": {"about": "In r²SCAN, against the perfect crystal with as many atoms. An atom is disturbed if its dozen or so nearest neighbours lie, as a root mean square, over 0.23 Å from their places on either side, where one of the wrong element counts as missing. Those counts, the distances and the holes are of the host's atoms alone. A guest's neighbours reach to 1.25 times its shortest bond to another element, allowing for the atoms' sizes.", "guests": [{"height_over_the_boundary's_plane_A": 0.4, "neighbours_A": [["Si", 1.85], ["Si", 1.86], ["Si", 2.01], ["Si", 2.01], ["Si", 2.11]], "Voronoi_volume_A3": 10.1}], "the_guest_in_the_bulk": {"sort": "an added atom, 0.3 Å from a site of Co, which leaves 1 Co over 1 Å from any site", "neighbours_A": [["Si", 2.09], ["Si", 2.11], ["Si", 2.11], ["Si", 2.11], ["Si", 2.24], ["Si", 2.59], ["Si", 2.59]], "Voronoi_volume_A3": 10.4}, "farthest_that_a_host_atom_moved_A": 0.59, "with_the_guests": {"repeat's_area_A2": 100.9, "excess_volume_A3_per_A2": 0.24, "disturbed_atoms_per_nm2": 66.4, "thickness_of_their_layer_A": 9.1, "change_in_pairs_within_2.48_A_per_nm2": {"Si–Si": 6.9, "Si–Co": -16.8, "Co–Co": 0.0}, "shortest_distances_A": {"Si–Si": {"here": 2.3, "in_the_bulk": 2.66}, "Si–Co": {"here": 2.19, "in_the_bulk": 2.3}, "Co–Co": {"here": 2.54, "in_the_bulk": 3.76}}, "roomiest_hole's_distance_to_its_atoms_A": {"here": 2.3, "in_the_bulk": 2.3}}, "clean": {"repeat's_area_A2": 100.9, "excess_volume_A3_per_A2": 0.18, "disturbed_atoms_per_nm2": 66.4, "thickness_of_their_layer_A": 9.1, "change_in_pairs_within_2.48_A_per_nm2": {"Si–Si": 5.9, "Si–Co": -12.9, "Co–Co": 0.0}, "shortest_distances_A": {"Si–Si": {"here": 2.29, "in_the_bulk": 2.66}, "Si–Co": {"here": 2.17, "in_the_bulk": 2.3}, "Co–Co": {"here": 2.54, "in_the_bulk": 3.76}}, "roomiest_hole's_distance_to_its_atoms_A": {"here": 2.3, "in_the_bulk": 2.3}}}, "structure": {"repeat_in_the_plane_A": [[7.5173, 0.0, 0.0], [1.8793, 13.4211, 0.0]], "lower_crystal": {"fills_the_heights_below_A": 0.0, "vectors_A": [[-3.7586, 0.0, 0.0], [-1.8793, -13.4211, 0.0], [0.0, 5.2632, 0.7443]], "atoms_A": [["Co", 7.517, 10.79, -0.372], ["Si", 5.638, 12.105, -0.186], ["Si", 1.879, 14.737, 0.186]]}, "atoms_between_A": [["Si", 3.766, 1.316, 0.224], ["Si", 7.517, 1.317, 0.224], ["Co", 1.883, 2.679, 0.406], ["Co", 5.642, 2.676, 0.426], ["Si", 7.519, 4.01, 0.713], ["Si", 3.764, 4.009, 0.714], ["Si", 7.52, 6.584, 0.975], ["Si", 3.762, 6.583, 0.977], ["Co", 5.638, 7.906, 1.012], ["Co", 1.883, 7.906, 1.015], ["Si", 3.761, 9.216, 1.248], ["Si", 7.518, 9.21, 1.262], ["Si", 3.762, 11.745, 1.675], ["Si", 7.519, 11.738, 1.686], ["Co", 1.876, 13.05, 1.876], ["Co", 5.644, 13.051, 1.877], ["Si", 1.879, 0.962, 1.939], ["Si", 5.639, 0.998, 2.007], ["Si", 1.886, 3.779, 2.428], ["Si", 5.645, 3.748, 2.456], ["Si", 5.643, 6.506, 2.842], ["Si", 1.886, 6.509, 2.842], ["Co", 7.526, 5.172, 2.866], ["Co", 3.762, 5.17, 2.866], ["Si", 1.89, 9.035, 2.908], ["Si", 5.635, 9.03, 2.91], ["Co", 3.761, 10.167, 3.497], ["Co", 7.519, 10.128, 3.521], ["Si", 1.871, 11.562, 3.588], ["Si", 5.65, 11.562, 3.589], ["Si", 7.502, 0.708, 3.884], ["Si", 3.789, 0.709, 3.885], ["Co", 1.885, 2.019, 3.913], ["Co", 5.645, 2.029, 4.057], ["Si", 3.758, 3.281, 4.153], ["Si", 7.529, 3.282, 4.153], ["Si", 3.761, 6.689, 4.579], ["Si", 7.534, 6.688, 4.579], ["Co", 5.651, 7.973, 4.835], ["Co", 1.888, 7.997, 4.839], ["Si", 7.524, 11.388, 5.397], ["Si", 3.766, 11.368, 5.41], ["Si", 1.885, 0.487, 5.533], ["Si", 5.646, 0.594, 5.777], ["Co", 7.551, 4.827, 5.788], ["Si", 1.887, 3.424, 5.788], ["Co", 1.874, 12.621, 5.788], ["Co", 3.737, 4.827, 5.788], ["Co", 5.657, 12.628, 5.79], ["Si", 5.645, 3.543, 5.804], ["Si", 7.527, 8.986, 6.025], ["Si", 3.761, 8.975, 6.039], ["Si", 5.644, 6.103, 6.214], ["Si", 1.885, 6.144, 6.25], ["Si", 5.658, 10.652, 6.927], ["Si", 1.872, 10.643, 6.93], ["C", 1.883, 1.671, 6.963], ["Co", 5.646, 8.468, 7.331], ["Co", 1.883, 8.453, 7.374], ["Si", 0.167, 0.841, 7.603], ["Si", 3.601, 0.84, 7.604], ["Si", 5.642, 2.501, 7.849], ["Si", 3.711, 4.619, 8.041], ["Si", 7.576, 4.618, 8.042], ["Si", 1.884, 2.955, 8.288], ["Co", 1.936, 12.213, 8.46], ["Co", 5.594, 12.21, 8.465], ["Si", 5.644, 6.53, 8.604], ["Si", 1.886, 6.44, 8.649], ["Si", 7.525, 8.252, 8.833], ["Si", 3.764, 8.253, 8.835], ["Co", 3.855, 2.538, 9.234], ["Co", 7.429, 2.536, 9.235], ["Si", 5.644, 10.031, 9.302], ["Si", 1.887, 10.038, 9.307], ["Co", 5.644, 4.342, 9.512], ["Si", 7.526, 11.922, 9.679], ["Si", 3.763, 11.916, 9.745], ["Co", 7.5, 6.112, 9.83], ["Co", 3.789, 6.112, 9.831], ["Si", 3.761, 0.346, 10.145], ["Si", 7.529, 0.344, 10.145], ["Co", 7.528, 9.758, 10.562], ["Co", 3.763, 9.752, 10.572], ["Si", 5.643, 2.084, 10.576], ["Si", 1.883, 2.148, 10.588], ["Si", 7.589, 4.062, 10.933], ["Si", 3.7, 4.063, 10.934], ["Si", 1.884, 5.874, 11.214], ["Si", 5.645, 5.952, 11.267], ["Co", 5.643, 0.026, 11.429], ["Co", 1.887, 0.065, 11.432], ["Si", 7.524, 7.697, 11.567], ["Si", 3.766, 7.692, 11.57], ["Si", 5.646, 9.54, 11.918], ["Si", 1.885, 9.534, 11.923], ["Co", 5.645, 3.798, 12.097], ["Co", 1.886, 3.758, 12.199], ["Si", 7.528, 11.327, 12.283], ["Si", 3.767, 11.345, 12.291], ["Si", 5.641, 13.204, 12.721], ["Si", 1.888, 13.198, 12.722], ["Co", 1.886, 7.438, 12.873], ["Co", 5.645, 7.471, 12.905], ["Si", 5.647, 1.654, 13.081], ["Si", 1.89, 1.64, 13.124], ["Si", 7.505, 3.489, 13.47], ["Si", 3.784, 3.49, 13.47], ["Co", 5.646, 11.098, 13.607], ["Co", 1.891, 11.092, 13.61], ["Si", 5.646, 5.352, 13.819], ["Si", 1.889, 5.345, 13.843], ["Si", 3.761, 7.19, 14.206], ["Si", 7.528, 7.189, 14.206], ["Co", 7.508, 1.373, 14.382], ["Co", 3.788, 1.375, 14.385], ["Si", 1.89, 9.005, 14.576], ["Si", 5.647, 9.023, 14.597]], "upper_crystal": {"fills_the_heights_above_A": 14.758, "vectors_A": [[-3.7586, 0.0, 0.0], [1.8794, -13.4211, 0.0], [0.0, 3.6842, 0.7443]], "atoms_A": [["Co", 5.647, 10.062, 18.851], ["Si", 3.768, 10.325, 17.549], ["Si", 0.009, 10.851, 14.944]]}}, "notes_on_the_results": {"doubts": ["Atoms in the middle between the two boundaries lie up to 0.2 Å from the crystal's sites, so the junction is strained where it meets the perfect crystals, and a longer cell may give other values.", "In r²SCAN, PBEsol and LAK: a crystal's potential in the slab strays from its bulk's by over 0.15 eV somewhere, so the slab may be too short."]}, "run_times": ["relaxations of the guest in the boundary's holes, on the learned potential PET-MAD (236 atoms): 1,039 s on 32 vCPUs (AMD EPYC).", "r²SCAN relaxation of the boundary with its guest, in our DFT code (236 atoms): 291 s on 16 vCPUs (AMD EPYC).", "r²SCAN single points of the grains' perfect crystals, in our DFT code (3 atoms): 8 s on one H200.", "r²SCAN relaxation of the clean boundary, in our DFT code (234 atoms): 9 s on one H200.", "relaxations of the guest in the perfect crystal's holes, on the learned potential PET-MAD (145 atoms): 310 s on 32 vCPUs (AMD EPYC).", "r²SCAN relaxation of the guest in the perfect crystal, in our DFT code, 8 runs (145 atoms): 11 to 16 s each on one H100.", "r²SCAN single point of the perfect supercell, in our DFT code, 2 runs (144 atoms): 8 to 59 s each on one H200.", "r²SCAN single point of the guest in the perfect crystal, in our DFT code, 4 runs (145 atoms): 69 to 75 s each on one H100.", "PBEsol relaxation of the bulk, in our DFT code (3 atoms): 7 s on 16 vCPUs (AMD EPYC).", "PBEsol single point of the guest in the perfect crystal, in our DFT code (145 atoms): 41 s on one H100.", "PBEsol single point of the perfect supercell, in our DFT code (144 atoms): 26 s on one H200.", "RPBE relaxation of the bulk, in our DFT code (3 atoms): 10 s on 16 vCPUs (AMD EPYC).", "RPBE single point of the guest in the perfect crystal, in our DFT code (145 atoms): 44 s on one H100.", "RPBE single point of the perfect supercell, in our DFT code (144 atoms): 36 s on one H200.", "r²SCAN single point of the bicrystal with its guests, in our DFT code (236 atoms): 1,449 s on 32 vCPUs (AMD EPYC 9755).", "r²SCAN single points of the grains' perfect crystals, in our DFT code (3 atoms): 17 s on one H100.", "PBEsol single point of the bicrystal with its guests, in our DFT code (236 atoms): 836 s on 32 vCPUs (Intel Xeon).", "PBEsol single points of the grains' perfect crystals, in our DFT code (3 atoms): 12 s on one H100.", "RPBE single point of the bicrystal with its guests, in our DFT code (236 atoms): 262 s on 32 vCPUs (AMD EPYC).", "RPBE single points of the grains' perfect crystals, in our DFT code (3 atoms): 12 s on one H100.", "r²SCAN single point of the bicrystal, in our DFT code (234 atoms): 55 s on one H100.", "PBEsol single point of the bicrystal, in our DFT code (234 atoms): 28 s on one H100.", "RPBE single point of the bicrystal, in our DFT code (234 atoms): 45 s on one H100.", "r²SCAN transmission in our DFT code, 2 runs (357 to 358 atoms): 181 to 184 s each on one H100.", "PBEsol transmission in our DFT code, 2 runs (357 to 358 atoms): 166 to 174 s each on one H100.", "LAK transmission in our DFT code, 2 runs (357 to 358 atoms): 195 to 200 s each on one H100.", "r²SCAN relaxation of the boundary with its guests taken out again, in our DFT code (234 atoms): 228 s on 16 vCPUs (AMD EPYC)."]}